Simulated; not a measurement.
{"formula": "La5Si3", "space_group": "P6_3/mcm", "property": "Bader charges", "method": {"name": "r²SCAN, with Bader's analysis of the density", "program": "our DFT code", "known_error": "In our tests on over 100 crystals, our DFT code's and VASP's mean charges of an element differed by 0.01 e in the median, and by about 0.3 e at most, in perchlorates, where our DFT code's match a calculation with all the electrons."}, "notes": ["A Bader charge is not an oxidation state: in a salt it's usually smaller, and in an alloy it also counts how the atoms share the space.", "Our own script averages the atoms' charges, and gives any maximum of the density on a bond between two like atoms of a non-metal or metalloid to those atoms.", "Electrons between the atoms, as in an electride, count as an atom's unless the density has a maximum there.", "The remaining notes are on the crystal's structure and ground state.", "A real form can lie above another if it is made at high pressure or temperature. DFT can also misrank two forms, as r²SCAN puts rutile above anatase, and hcp Co above bcc.", "r²SCAN can give a metal moments that are too large, or that the real one lacks, and can choose the wrong order."], "caution": "The crystal's structure or ground state is in some doubt; see the notes after the results.", "values": {"mean_charges_e": {"La": 1.19, "Si": -1.96}, "mean_basin_volumes_Å3": {"La": 27.0, "Si": 35.0}, "electrons_outside_the_atoms_per_formula_unit": 0.09}, "structure": {"cell": {"a": 9.05, "c": 6.808}, "sites": [["La", "4d", "1/3", "2/3", 0], ["La", "6g", 0.2611, 0, 0.25], ["Si", "6g", 0.6147, 0, 0.25]], "relaxed_in": "r²SCAN", "starting_structure": "a calculated one from the Materials Project"}, "ground_state": {"method": "r²SCAN", "program": "our DFT code", "energy_above_hull_meV_per_atom": 31, "magnetic_order": "ferromagnetic", "kind_of_order_is_decided_in_this_method": false}, "notes_on_the_results": {"notes": ["The density has maxima away from the nuclei, whose 0.09 electrons per formula unit belong to no atom.", "The remaining notes are on the crystal's structure and ground state.", "The crystal lies 31 meV per atom above another structure of this formula, a measured one (COD 1531377) in space group I4/mcm.", "The magnetic order is undecided, since the lowest states are too close to rank with confidence."]}, "run_times": {"this_property": ["Our DFT code, r²SCAN single point with Bader charges (16 atoms, 288 k-points, spin-polarised): 53 s on 16 vCPUs (AMD EPYC)."]}}